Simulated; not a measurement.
{"formula": "CaLaPd", "space_group": "I4mm", "property": "relaxed structure and formation energy", "method": {"name": "r²SCAN", "program": "dft", "known_error": "On layered and molecular crystals in our tests, it missed measured formation enthalpies by 0.09 eV per atom on average, and without dispersion forces made volumes 4% too large. Its competing phases and elements may have used any of our builds. Put on one zero, their energies agreed within 0.13 meV per atom in nine of ten, but about one magnetic run in fifty ended in another state."}, "notes": ["A learned potential took the relaxation's first steps, and DFT finished it. No distortion of lower symmetry was looked for, except any that an order of spins or orbitals brings, so the crystal may be unstable against one.", "The hull is built from a list of measured and predicted phases of these elements, in the same method. Most of those were relaxed by a learned potential and then loosely by DFT, which in a few left the potential's cell as it was.", "In our tests the cohesive energies of 22 transition metals missed by 0.4 eV per atom on average, and a compound carries its elements' errors in proportion.", "The states at the Fermi level are averaged over about 0.1 eV.", "The formation energy is relative to fcc Ca, double hcp La and fcc Pd (ferromagnetic in r²SCAN, unlike the real metal; the moments lower that metal by about 10 meV per Pd atom)."], "values": {"formation_energy_eV_per_atom": -0.484, "energy_above_hull_meV_per_atom": 89, "cohesive_energy_eV_per_atom": 3.86, "band_gap_eV": 0.0, "states_at_fermi_level_per_eV_per_atom": 0.92, "unenhanced_sommerfeld_coefficient_mJ_per_K2_per_mol_of_atoms": 2.16, "density_g_per_cm3": 5.3, "volume_Å3_per_atom": 29.82, "magnetic_order": "none", "dimensions_of_bonding": 2, "is_polar": true, "nearest_neighbours_Å": {"La–Pd": 3.05, "Ca–Pd": 3.15}, "neighbours": {"Ca": "4 Pd at 3.15 Å, 1 La at 3.44 Å and 4 Ca at 3.64 Å", "La": "4 Pd at 3.05 Å, 1 Ca at 3.44 Å and 4 La at 3.64 Å", "Pd": "4 La at 3.05 Å and 4 Ca at 3.15 Å"}, "shortest_distances_of_other_pairs_Å": {"Pd–Pd": 3.64}, "lowest_mixture_of_other_formulas": [{"formula": "Ca5Pd2", "space_group": "C2/c", "share_of_atoms": 0.467, "formation_energy_eV_per_atom": -0.484, "structure_is_from": "the Materials Project"}, {"formula": "La7Pd3", "space_group": "P6_3mc", "share_of_atoms": 0.333, "formation_energy_eV_per_atom": -0.534, "structure_is_from": "the Materials Project"}, {"formula": "LaPd", "space_group": "Cmcm", "share_of_atoms": 0.2, "formation_energy_eV_per_atom": -0.844, "structure_is_from": "the Materials Project"}], "energy_above_that_mixture_meV_per_atom": 89}, "structure": {"cell": {"a": 3.641, "c": 13.495}, "sites": [["Ca", "2a", 0, 0, 0], ["La", "2a", 0, 0, 0.2552], ["Pd", "2a", 0, 0, 0.6346]], "relaxed_in": "r²SCAN", "before_relaxation": {"source": "a calculated one from the Alexandria database", "space_group": "I4mm", "cell": {"a": 3.661, "c": 13.316}, "sites": [["Ca", "2a", 0, 0, 0], ["La", "2a", 0, 0, 0.2594], ["Pd", "2a", 0, 0, 0.6373]]}}, "notes_on_the_results": {"notes": ["The strongest bonds, judged by their lengths, form layers, and the shortest contact between those is Ca–La at 4.19 Å.", "Another structure of this formula, one built by analogy with a form of LaMgPd, in space group P-62m, lies 12 meV per atom above the crystal.", "No lower state came from starting with parallel or opposed spins."]}, "run_times": {"relaxation_and_ground_state": ["The learned potential PET-MAD, first guess at the structure, which DFT may not use (3 atoms): 11 s on 4 vCPUs (AMD EPYC).", "r²SCAN single point, 14 runs: from 6 s (3 atoms, 400 k-points, light settings) to 64 s (6 atoms, 200 k-points, spin-polarised, light settings) on 4 vCPUs (Intel Xeon), summing to 5.2 min.", "r²SCAN single point (6 atoms, 288 k-points, spin-polarised, light settings): 31 s on 16 vCPUs (Intel Xeon).", "r²SCAN relaxation (3 atoms, 400 k-points, 5 steps): 18 s on 4 vCPUs (Intel Xeon).", "r²SCAN relaxation (3 atoms, 2,352 k-points, 4 steps): 21 s on 16 vCPUs (Intel Xeon).", "r²SCAN single point with band energies (3 atoms, 512 k-points, bands at 223 k-points): 31 s on 4 vCPUs (Intel Xeon).", "Together these used 39 vCPU-minutes."]}}